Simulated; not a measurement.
{"formula": "MgGeN2", "space_group": "Pna2_1", "property": "vacancy", "of": {"defect": "Mg vacancy", "charge": 0}, "method": {"name": "r²SCAN supercell, relaxed in a fixed cell", "program": "dft", "known_error": "In 25 pure metals the vacancy's energy was 0.3 eV from the measured one on average and up to 1.1 eV off, and five vacancies other than O's in compounds with a gap were 0.2 to 1.1 eV too low; no alloy or metallic compound was checked, and of magnetic compounds only two oxides, whose O vacancies were 0.3 and 0.9 eV too high."}, "notes": ["It is in a supercell of 64 atoms that repeats every 10.0 Å.", "In the compound the chemical potential of Mg is at most its element's, and wherever it is lower, the vacancy costs less by as much.", "Only the neutral defect was calculated, though in a crystal with a gap a charged one may cost less.", "The remaining notes are on the crystal's structure and ground state.", "The gap in r²SCAN is typically 20 to 30% too narrow, by our tests."], "caution": "Some of these results are doubtful; see the notes after them.", "values": {"formation_energy_with_its_atom_put_in_its_element_eV": 6.96, "the_same_with_no_atom_moved_eV": 7.46, "element_as": "hcp Mg (space group P6_3/mmc)", "change_of_net_moment_muB": 2.0}, "structure": {"cell": {"a": 5.497, "b": 6.606, "c": 5.171}, "sites": [["Mg", "4a", 0.0849, 0.1234, 0], ["Ge", "4a", 0.0736, 0.6258, 0.0078], ["N", "4a", 0.0598, 0.6066, 0.3673], ["N", "4a", 0.1006, 0.1439, 0.406]], "relaxed_in": "r²SCAN", "starting_structure": "a calculated one from the Materials Project"}, "ground_state": {"method": "r²SCAN", "program": "dft", "energy_above_hull_meV_per_atom": 0, "magnetic_order": "none"}, "notes_on_the_results": {"notes": ["Relaxing moves the nearest atoms: 4 N by 0.05 to 0.22 Å outwards.", "The crystal's gap in r²SCAN is 3.35 eV, and the vacancy leaves 1.0 electrons in it, about 0.4 eV above the valence band, and 2.0 empty states in it, about 0.9 eV above the valence band. Further filled levels lie up to about 0.2 eV above the valence band.", "Many real oxides, nitrides and halides trap a hole on one or two anions beside a cation's vacancy, and a functional without exact exchange tends to spread it. So such a vacancy's empty levels may lie much deeper in the gap, and nothing here shows that it is a shallow acceptor.", "A learned potential (PET-OMat) gave DFT its first guess, and found no other low minimum by pushing the atoms around this vacancy. Four further starting structures for DFT had a new bond between two of the vacancy's anions. Those gave no clearly lower form. Also relaxed: the same site from a starting structure with bonded anions, 2.03 eV higher (its largest move is N's 1.50 Å, its shortest new contact is N–N at 1.29 Å and its highest filled level lies about 0.9 eV above the valence band); the same site from a starting structure with bonded anions, 2.83 eV higher (its largest move is N's 1.06 Å, its shortest new contact is N–N at 1.73 Å and its highest filled level lies about 0.6 eV above the valence band).", "The remaining notes are on the crystal's structure and ground state.", "An estimate puts this formula's other structure higher. It rests on a stored DFT result in the DFT code's r²SCAN+rVV10, shifted by a fit to the scale of the DFT code's r²SCAN. Only the shift depends on a structure that a learned potential relaxed."]}, "run_times": {"this_property": ["The learned potential PET-OMat, relaxations of a supercell with a vacancy (63 atoms, 1 defect position): 75 s on 16 vCPUs (AMD EPYC).", "r²SCAN relaxation in a fixed cell, 9 runs (2×2×2 k-mesh): from 22 s (64 atoms, 4 steps) to 2.6 min (63 atoms, spin-polarised, 19 steps) on 16 vCPUs (AMD EPYC), summing to 10 min.", "r²SCAN single point, 19 runs (63 atoms, spin-polarised): from 25 s (2×2×2 k-mesh) to 77 s (3×3×3 k-mesh) on 16 vCPUs (AMD EPYC), summing to 12 min.", "r²SCAN single point, 2 runs (16 atoms): 7 s (32 k-points) and 20 s (108 k-points) on 4 vCPUs (AMD EPYC).", "Together these used 6.1 vCPU-hours.", "Its runs, timed or not, include those on the perfect crystal, but not any shared ones behind its element's energy."]}}